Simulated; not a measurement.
{"formula": "Ag3AsS4", "space_group": "Pmn2_1", "property": "surface energy and band edges", "of": {"face": "(1 1 0)", "termination": "Ag, with S at 0.25 Å beneath it as cut"}, "method": {"name": "r²SCAN on a slab, with HSE06 for the band edges that are marked so", "program": "dft", "known_error": "In our tests on ten faces, ionisation energies were on average 0.4 eV off in HSE06 and 0.8 in r²SCAN, and up to 1.1 and 1.7 too low (MgO), and seven faces' affinities 0.3 and 0.4 eV off on average, and up to 0.9 and 1.2; the surface energy is untested."}, "notes": ["The cut breaks 8.7 Ag–S (2.53 to 2.58 Å) bonds per nm², for the two new faces together.", "The slab is bare and stoichiometric. A learned potential (PET-OMat) chose its cut and starting positions, from which r²SCAN relaxed it, with its middle held. A reconstruction may have been missed.", "The remaining notes are on the crystal's structure and ground state.", "r²SCAN puts Cu's and Ag's filled d levels too high, so such a compound's gap is typically 0.6 to 1.1 eV too narrow, and can close."], "structure": {"cell": {"a": 7.818, "b": 6.987, "c": 6.613}, "sites": [["Ag", "2a", 0, 0.1499, 0], ["Ag", "4b", 0.2326, 0.3091, 0.4593], ["As", "2a", 0, 0.8141, 0.4786], ["S", "2a", 0, 0.1026, 0.6098], ["S", "2a", 0, 0.8133, 0.1478], ["S", "4b", 0.2293, 0.6589, 0.5833]], "relaxed_in": "r²SCAN", "starting_structure": "a measured one from the Crystallography Open Database", "slab": {"atoms": 48, "thickness_A": 15.6, "surface_cell": {"a": 6.61, "b": 10.49, "gamma": 90.0}}}, "values": {"surface_energy_J_per_m2": 0.19, "ionisation_energy_eV": 5.65, "electron_affinity_eV": 4.8, "ionisation_energy_hse06_eV": 6.08, "electron_affinity_hse06_eV": 4.51, "gap_at_face_eV": 0.85, "tensile_surface_stress_averaged_over_directions_N_per_m": -0.4, "outer_atoms_move_out_from_slab_middle_A": {"Ag": -0.72}}, "ground_state": {"method": "r²SCAN", "program": "dft", "energy_above_hull_meV_per_atom": 0, "magnetic_order": "none"}, "run_times": {"this_property": ["The learned potential PET-OMat, first guess at the structure, which DFT may not use (16 atoms): 8 s on 4 vCPUs (Intel Xeon).", "The learned potential PET-OMat, screening and relaxations of candidate slabs, 3 runs (at most 128 atoms): from 59 s (1 face) to 5.8 min (14 faces) on 16 vCPUs, summing to 7.9 min.", "r²SCAN relaxation in a fixed cell, 5 runs (cell with vacuum): from 2.9 min (48 atoms, 12 k-points, 3 steps) to 22 min (64 atoms, 8 k-points, 9 steps) on 16 vCPUs, summing to 37 min.", "r²SCAN single point, 5 runs (cell with vacuum): from 26 s (32 atoms, 15 k-points) to 3.0 min (64 atoms, 10 k-points) on 16 vCPUs (AMD EPYC), summing to 6.6 min.", "r²SCAN single point, 5 runs: from 37 s (16 atoms, 100 k-points) to 68 s (32 atoms, 6 k-points, cell with vacuum) on 4 vCPUs (AMD EPYC), summing to 4.0 min.", "r²SCAN single point with band energies, 2 runs (48 atoms, cell with vacuum): 3.4 min (15 k-points, bands at 14 k-points) and 3.5 min (20 k-points, bands at 16 k-points) on 16 vCPUs (AMD EPYC).", "r²SCAN single point with band energies (16 atoms, 54 k-points, bands at 1 k-point): 23 s on 4 vCPUs (AMD EPYC).", "HSE06 single point with band energies (16 atoms, 54 k-points, bands at 2 k-points): 4.3 min on 16 vCPUs (AMD EPYC).", "HSE06 single point, 2 runs (32 atoms, cell with vacuum): 8.4 min (9 k-points) and 15 min (6 k-points) on 16 vCPUs (AMD EPYC).", "Together these used 23 vCPU-hours.", "These runs were for 3 cuts of its faces together."]}}